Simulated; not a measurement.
{"formula": "FeSi2", "space_group": "Fm-3m", "property": "orbital make-up of the electronic states", "method": {"name": "r²SCAN, with Löwdin's projections of the states", "program": "our DFT code", "known_error": "In our tests on 61 crystals, our DFT code and VASP agreed within 0.05 eV on a centre and 1 point on a share nine times in ten, but another choice of orbitals often changes a share by 10 to 60% of itself, and typically moves a centre by 0.1 eV, or by 0.3 for an early metal's d and 0.7 for a metal's p."}, "notes": ["Our DFT code projects the states on free atoms' orbitals, made orthogonal by Löwdin's method, and our own script averages over energy, so counts and shares are approximate.", "A shell's centre is the mean energy of the middle 80% of its filled states, over all its element's atoms, and its marks are the means around their 10% and 90% points. Its count includes its share of the bonds, so a formally empty shell has one too.", "Energies are from the Fermi level, and states are counted down to −12 eV, or −17 for Si 3p. A shell may have gaps between its marks, so its centre is a mean and needn't be a level. Weight in a distant band can pull a mark far out, and the centre too.", "Densities of states are of both spins, and are converged to about 5%, except beside narrow peaks and in dips. Those at the Fermi level are averaged over about 0.1 eV, so beside a steep edge they take in its tail.", "The rest of the states lies in shells that aren't named, such as most elements' outer s, or in no orbital, as between the atoms. Most metals' empty p shells aren't projected on, so their neighbours' counts and shares take in part of that weight.", "The remaining notes are on the crystal's structure and ground state.", "r²SCAN puts the magnetic metals Cr, Fe and Co too low in energy beside many of their compounds, so one that has been made can seem unstable, most of all where that element is among its competing phases.", "r²SCAN can give a metal moments that are too large, or that the real one lacks, and can choose the wrong order."], "caution": "The crystal's structure or ground state is in some doubt; see the notes after the results.", "structure": {"cell": {"a": 5.37}, "sites": [["Fe", "4a", 0, 0, 0], ["Si", "8c", 0.25, 0.25, 0.25]], "relaxed_in": "r²SCAN", "starting_structure": "a calculated one from the Materials Cloud three-dimensional crystals database, as copied in the data set Massive Atomic Diversity"}, "values": {"filled_shells": {"Fe 3d": {"electrons_per_atom": 7.2, "centre_eV": -2.0, "lower_mark_eV": -4.8, "upper_mark_eV": -0.5}, "Si 3p": {"electrons_per_atom": 2.7, "centre_eV": -4.45, "lower_mark_eV": -9.3, "upper_mark_eV": -1.0}}, "states_at_the_fermi_level_per_eV_per_atom": 0.76, "mean_states_per_eV_per_atom_in_ranges_from_the_fermi_level": {"−1.5 to 0 eV": 0.92, "−0.3 to 0 eV": 0.8, "0 to 0.3 eV": 0.59, "0 to 1.5 eV": 0.37}, "shares_at_the_fermi_level_percent": {"Fe 3d": 67, "Si 3p": 23, "the rest": 10}, "states_at_the_fermi_level_per_eV_per_atom_of_its_element": {"Fe 3d": 1.53, "Si 3p": 0.27}}, "ground_state": {"method": "r²SCAN", "program": "our DFT code", "energy_above_hull_meV_per_atom": 205, "magnetic_order": "antiferromagnetic"}, "notes_on_the_results": {"notes": ["Within 1.5 eV of the Fermi level the density of states, per eV and atom and averaged over about 0.1 eV, is highest (1.15) at −1.30 eV. It stays above half of that from −2.18 to +0.18 eV. Within 1.5 eV of the Fermi level it is lowest (0.14) at the upper end of that range.", "The remaining notes are on the crystal's structure and ground state.", "The crystal lies 205 meV per atom above another structure of this formula, a measured one (COD 2106045) in space group Cmce.", "In its magnetic order, a distortion strains the crystal by up to 0.2%, which is averaged out in the structure that is given."]}, "run_times": {"this_property": ["Our DFT code, r²SCAN single point with density of states (6 atoms, 11×11×11 k-mesh, 20×20×20 k-mesh for the density of states, spin-polarised): 20 s on 16 vCPUs (AMD EPYC)."]}}